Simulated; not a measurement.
{"material": "amorphous SiO₂/largely crystalline HfO₂ with an oxide layer of 75% Zr and 25% Ca", "family": "dipole layers between amorphous silica and largely crystalline hafnia", "design": {"dopant": "Zr", "codopant": "Ca", "share": 25}, "added_cations_1e14_per_cm2": {"Ca": 1.81, "Zr": 5.44}, "method": "Learned potentials made this structure. NEP89 quenched the two films, and PET-MAD relaxed them, and then, with every mass set to 25 u, melted the middle of the stack at 5000 K, held it at 3200 K for 4.5 ps, cooled it to 1400 K in 9 ps and then to 100 K, and relaxed it. r²SCAN at 500 eV (PAW, Γ point, dipole correction) then relaxed it for up to 12 steps, towards 0.12 eV/Å. Atoms tagged 0 stayed where the potentials put them, and those tagged 2 moved as one body. The undoped stacks' and crystalline oxides' values were calculated beforehand in the DFT code, with the same PAW files. A threshold shift is the vacuum step of a blank, which is the same stack with a layer of HfO₂, less this stack's.", "check_against_measurements": "This method missed its check: for six elements, differences between mean shifts were 0.32 V off, where 0.25 was allowed and predicting no change gives 0.44. That supports a large change's direction, and not its size. The other quantities are unchecked. No measured shift was compared for Ca. No measured shift was compared for Zr.", "limits": "There is no silicon channel, gate metal or fixed charge, and the layer was put at the interface by hand. The potentials have no explicit long-range electrostatics. PET-MAD's energies favour large dipoles more than r²SCAN's do, so it probably exaggerates differences between layers. The slab's free faces can set its gap. The melt's height is fixed by an assumed volume for each oxide, which the added thickness mostly repeats.", "note": "This is one small glass. Its step scatters from glass to glass by 0.6 to 1.2 V, depending on the layer, so only the mean of many is a prediction. A state's shares are as the DFT code divides it among the atoms, and another division would give other shares.", "zero_of_the_shifts": "The blank only adds HfO₂ to HfO₂, which should shift nothing, yet its vacuum step lies 0.26 ± 0.05 V from that of the stack with no layer, for an unknown cause. So the zero of these shifts is unsure by about that much, and those from the blank were mostly more negative than the measured ones.", "threshold_shift_of_all_cells_V": {"mean": -0.308, "standard_error": 0.065, "cells": 126, "mean_from_the_stack_with_no_layer": -0.053}, "r2SCAN": {"vacuum_step_hafnia_less_silica_eV": -0.945, "slab_gap_eV": 3.987, "highest_filled_state_shares": {"O": 0.95, "Si": 0.0, "Hf": 0.05, "Zr": 0.0, "Ca": 0.0}, "lowest_empty_state_shares": {"O": 0.35, "Si": 0.02, "Hf": 0.09, "Zr": 0.54, "Ca": 0.0}, "threshold_shift_V": -0.699, "largest_force_left_eV_per_angstrom": 0.095, "dopants": {"Ca": {"effective_coordination_number": 3.34, "oxygen_bond_angstrom": 2.285, "share_of_its_oxygens_on_Si": 1.0, "share_of_its_oxygens_on_Hf": 0.0}, "Zr": {"effective_coordination_number": 4.88, "oxygen_bond_angstrom": 2.054, "share_of_its_oxygens_on_Si": 0.42, "share_of_its_oxygens_on_Hf": 0.5}}, "Si_O_Si_bridges": 40, "oxygens_on_one_Si": 16, "O_O_bonds": 0}, "structure_from_the_learned_potentials": {"cell_angstrom": [10.5, 10.5, 29.0], "elements": "O Si Si O O Si Si O O Si O O Si O O O O O Si O O O O O O O O O Si O O Si O O O Si Si O O O Si O O O Si O O Si O O Si Si Si O Si O O O O Si O O Si Si Si O Si Si O O O O O O Hf O Hf Hf O O O O Hf Hf O Hf O O O O O O Hf Hf O O Hf Hf O O Hf O O Hf Hf O O O O Hf Hf O O Hf O O Hf O O O O O Hf O O Hf O Hf O Hf O O O O Hf O O O Hf O O O O Hf O Zr Ca Zr O O O O Zr O O Ca Zr Zr Zr O O O O O O O", "tags": "0111010000010110100011110101010100000000111101111010001110010101110110011122112221212211122212112211221222211112112111221212121112222212112211211111111111111111111111", "positions_angstrom": [[0.079, 10.281, 7.648], [9.698, 2.247, 14.795], [7.692, 2.016, 11.615], [1.071, 3.596, 9.805], [1.404, 2.57, 7.444], [6.372, 2.884, 9.059], [5.028, 10.358, 7.012], [2.867, 2.865, 5.334], [10.083, 4.404, 7.667], [9.795, 4.608, 6.056], [2.537, 8.238, 8.416], [7.351, 1.987, 10.012], [1.362, 2.436, 5.822], [8.738, 1.003, 14.414], [4.198, 0.492, 11.233], [9.0, 10.304, 5.489], [6.762, 5.794, 17.503], [5.268, 10.115, 8.591], [1.043, 3.939, 8.244], [8.203, 4.44, 5.705], [8.655, 9.415, 9.547], [6.341, 4.357, 9.745], [3.787, 4.819, 14.263], [0.956, 9.223, 10.043], [4.459, 1.349, 6.708], [2.719, 0.538, 9.128], [0.972, 0.906, 5.432], [7.068, 3.174, 12.474], [0.024, 10.211, 6.01], [10.084, 5.01, 11.643], [4.045, 9.175, 6.479], [3.066, 1.123, 12.301], [6.815, 3.069, 7.488], [0.403, 8.743, 5.489], [2.076, 5.134, 7.849], [9.358, 0.05, 8.7], [3.682, 5.298, 8.071], [0.218, 3.483, 5.296], [10.279, 6.094, 5.606], [7.656, 1.917, 5.369], [5.387, 5.447, 10.511], [1.637, 1.077, 11.404], [9.306, 2.179, 11.679], [6.094, 6.802, 14.872], [0.621, 7.326, 6.229], [4.048, 5.574, 9.611], [9.417, 9.074, 17.94], [4.292, 0.67, 9.569], [8.418, 7.078, 13.429], [2.228, 7.192, 6.018], [1.306, 0.309, 9.94], [4.264, 2.882, 6.18], [7.805, 0.562, 6.234], [8.265, 0.832, 7.779], [7.309, 0.328, 13.921], [4.929, 2.131, 9.289], [7.23, 9.221, 14.18], [6.435, 10.212, 6.23], [4.238, 3.925, 7.437], [0.87, 6.032, 11.665], [4.31, 6.599, 7.317], [1.11, 6.672, 10.199], [3.308, 7.849, 7.027], [3.517, 4.373, 12.752], [1.125, 7.879, 9.11], [10.38, 1.015, 9.622], [7.058, 3.302, 5.917], [7.441, 7.639, 14.635], [0.681, 7.137, 12.793], [5.545, 3.432, 5.3], [0.199, 7.421, 7.814], [9.061, 3.416, 15.728], [9.684, 7.278, 19.988], [0.854, 3.798, 17.984], [4.231, 3.76, 22.179], [0.349, 3.763, 23.653], [5.728, 8.95, 19.521], [3.04, 7.218, 18.367], [5.647, 5.515, 21.696], [3.117, 5.51, 21.891], [2.791, 0.259, 23.701], [0.976, 7.218, 18.232], [6.895, 2.009, 23.279], [0.236, 5.552, 19.383], [8.368, 5.51, 21.891], [6.896, 9.008, 23.279], [4.488, 0.26, 20.046], [1.314, 10.278, 17.563], [6.908, 3.705, 19.209], [8.04, 7.258, 23.703], [5.6, 3.763, 23.651], [5.644, 2.013, 21.694], [3.001, 3.686, 18.548], [1.646, 9.008, 23.28], [0.488, 1.691, 15.698], [9.845, 3.825, 20.132], [1.646, 5.509, 23.281], [4.232, 7.26, 22.18], [0.731, 8.943, 15.039], [6.956, 7.197, 19.669], [1.646, 2.009, 23.279], [0.35, 0.263, 23.652], [4.329, 8.962, 18.081], [9.483, 3.76, 22.179], [9.482, 7.262, 22.179], [0.349, 7.264, 23.655], [0.395, 2.014, 21.695], [2.073, 4.95, 12.122], [9.834, 0.264, 19.902], [7.814, 3.909, 17.363], [5.777, 5.497, 19.482], [3.118, 9.009, 21.891], [3.441, 6.923, 16.431], [4.797, 5.604, 15.903], [8.041, 0.259, 23.702], [8.522, 7.505, 15.862], [8.239, 0.204, 18.303], [4.472, 3.723, 20.096], [2.79, 7.257, 23.704], [3.117, 2.012, 21.89], [5.996, 3.756, 16.16], [8.367, 9.01, 21.891], [3.13, 0.139, 18.412], [2.792, 3.759, 23.704], [2.243, 5.402, 19.384], [9.481, 0.261, 22.178], [7.024, 0.296, 19.852], [5.81, 1.981, 19.603], [0.648, 5.684, 15.426], [4.231, 0.261, 22.178], [5.599, 0.264, 23.652], [0.397, 5.514, 21.697], [8.368, 2.011, 21.889], [5.599, 7.263, 23.654], [0.386, 8.918, 19.339], [0.396, 9.013, 21.695], [2.087, 1.884, 19.216], [6.366, 6.657, 10.91], [6.896, 5.509, 23.28], [5.646, 9.013, 21.696], [4.449, 7.176, 19.99], [6.732, 1.496, 17.474], [8.042, 3.759, 23.704], [0.113, 2.146, 19.441], [2.987, 3.59, 16.469], [0.462, 3.106, 11.647], [7.365, 8.738, 11.078], [10.348, 7.277, 14.603], [9.099, 2.082, 18.105], [3.223, 2.752, 12.517], [2.329, 8.998, 19.476], [3.539, 0.531, 16.362], [1.074, 3.88, 15.979], [4.794, 4.836, 11.895], [6.082, 1.034, 14.648], [7.822, 5.205, 12.21], [8.226, 7.316, 18.048], [5.203, 1.891, 16.223], [1.729, 0.053, 15.547], [7.331, 0.483, 12.262], [2.749, 0.426, 13.692], [6.973, 9.065, 17.906], [4.386, 2.057, 18.176], [4.368, 5.28, 18.036], [9.171, 5.393, 17.986], [0.181, 3.091, 13.775]]}, "structure_after_r2SCAN": {"cell_angstrom": [10.5, 10.5, 29.0], "elements": "O Si Si O O Si Si O O Si O O Si O O O O O Si O O O O O O O O O Si O O Si O O O Si Si O O O Si O O O Si O O Si O O Si Si Si O Si O O O O Si O O Si Si Si O Si Si O O O O O O Hf O Hf Hf O O O O Hf Hf O Hf O O O O O O Hf Hf O O Hf Hf O O Hf O O Hf Hf O O O O Hf Hf O O Hf O O Hf O O O O O Hf O O Hf O Hf O Hf O O O O Hf O O O Hf O O O O Hf O Zr Ca Zr O O O O Zr O O Ca Zr Zr Zr O O O O O O O", "tags": "0111010000010110100011110101010100000000111101111010001110010101110110011122112221212211122212112211221222211112112111221212121112222212112211211111111111111111111111", "positions_angstrom": [[0.079, 10.281, 7.648], [9.84, 2.1, 14.682], [7.736, 1.993, 11.563], [1.122, 3.585, 9.789], [1.404, 2.57, 7.444], [6.395, 2.879, 9.053], [5.028, 10.358, 7.012], [2.867, 2.865, 5.334], [10.083, 4.404, 7.667], [9.795, 4.608, 6.056], [2.537, 8.238, 8.416], [7.411, 1.996, 9.965], [1.362, 2.436, 5.822], [8.869, 0.864, 14.292], [4.248, 0.452, 11.19], [9.0, 10.304, 5.489], [6.908, 5.712, 17.233], [5.268, 10.115, 8.591], [1.043, 3.939, 8.244], [8.203, 4.44, 5.705], [8.685, 9.395, 9.531], [6.388, 4.36, 9.709], [3.862, 4.712, 14.203], [0.978, 9.198, 10.054], [4.459, 1.349, 6.708], [2.735, 0.536, 9.108], [0.972, 0.906, 5.432], [7.064, 3.108, 12.436], [0.024, 10.211, 6.01], [10.189, 4.978, 11.684], [4.045, 9.175, 6.479], [3.133, 1.095, 12.237], [6.815, 3.069, 7.488], [0.403, 8.743, 5.489], [2.076, 5.134, 7.849], [9.358, 0.05, 8.7], [3.682, 5.298, 8.071], [0.218, 3.483, 5.296], [10.279, 6.094, 5.606], [7.656, 1.917, 5.369], [5.444, 5.456, 10.47], [1.682, 1.044, 11.379], [9.343, 2.214, 11.669], [6.336, 6.638, 14.548], [0.621, 7.326, 6.229], [4.082, 5.576, 9.602], [9.604, 8.947, 17.687], [4.313, 0.663, 9.547], [8.644, 7.042, 13.192], [2.228, 7.192, 6.018], [1.326, 0.283, 9.925], [4.264, 2.882, 6.18], [7.805, 0.562, 6.234], [8.265, 0.832, 7.779], [7.425, 0.236, 13.782], [4.955, 2.129, 9.295], [7.376, 9.116, 13.954], [6.435, 10.212, 6.23], [4.238, 3.925, 7.437], [0.982, 5.99, 11.62], [4.31, 6.599, 7.317], [1.141, 6.615, 10.135], [3.308, 7.849, 7.027], [3.611, 4.326, 12.678], [1.131, 7.865, 9.106], [10.396, 0.997, 9.63], [7.058, 3.302, 5.917], [7.648, 7.547, 14.395], [0.908, 7.144, 12.703], [5.545, 3.432, 5.3], [0.199, 7.421, 7.814], [9.144, 3.314, 15.472], [9.884, 7.143, 19.707], [1.077, 3.68, 17.683], [4.459, 3.63, 21.918], [0.577, 3.633, 23.393], [5.94, 8.821, 19.274], [3.232, 7.085, 18.131], [5.874, 5.385, 21.435], [3.345, 5.38, 21.63], [3.019, 0.129, 23.441], [1.176, 7.097, 17.952], [7.123, 1.879, 23.019], [0.432, 5.421, 19.107], [8.596, 5.38, 21.631], [7.124, 8.879, 23.019], [4.711, 0.124, 19.808], [1.462, 10.178, 17.45], [7.104, 3.599, 18.972], [8.268, 7.129, 23.442], [5.828, 3.633, 23.39], [5.872, 1.883, 21.433], [3.203, 3.531, 18.319], [1.874, 8.878, 23.02], [0.586, 1.539, 15.614], [10.068, 3.693, 19.86], [1.873, 5.379, 23.021], [4.46, 7.13, 21.92], [0.901, 8.815, 14.958], [7.16, 7.066, 19.429], [1.873, 1.879, 23.019], [0.578, 0.133, 23.392], [4.534, 8.837, 17.861], [9.711, 3.63, 21.919], [9.71, 7.132, 21.919], [0.577, 7.135, 23.395], [0.623, 1.884, 21.435], [2.178, 4.9, 12.046], [10.022, 0.142, 19.641], [7.99, 3.787, 17.124], [5.96, 5.371, 19.238], [3.346, 8.879, 21.631], [3.701, 6.842, 16.208], [5.074, 5.531, 15.727], [8.269, 0.129, 23.441], [8.697, 7.404, 15.639], [8.422, 0.088, 18.038], [4.68, 3.606, 19.841], [3.018, 7.127, 23.443], [3.345, 1.882, 21.63], [6.171, 3.645, 15.941], [8.595, 8.881, 21.63], [3.335, -0.002, 18.231], [3.019, 3.629, 23.444], [2.433, 5.262, 19.127], [9.709, 0.131, 21.917], [7.242, 0.162, 19.608], [6.046, 1.851, 19.357], [0.874, 5.508, 15.2], [4.459, 0.131, 21.918], [5.827, 0.134, 23.391], [0.624, 5.385, 21.436], [8.596, 1.881, 21.629], [5.827, 7.133, 23.394], [0.586, 8.801, 19.083], [0.624, 8.883, 21.435], [2.284, 1.77, 19.002], [6.438, 6.646, 10.869], [7.124, 5.379, 23.02], [5.874, 8.883, 21.436], [4.654, 7.033, 19.731], [6.887, 1.381, 17.253], [8.269, 3.629, 23.443], [0.31, 2.008, 19.174], [3.238, 3.229, 16.244], [0.542, 3.064, 11.608], [7.515, 8.632, 11.128], [10.557, 7.151, 14.494], [9.27, 1.977, 17.851], [3.312, 2.716, 12.421], [2.534, 8.829, 19.249], [3.7, 0.351, 16.213], [1.378, 3.7, 15.688], [4.889, 4.826, 11.856], [6.176, 0.899, 14.491], [7.863, 5.131, 12.171], [8.421, 7.205, 17.822], [5.283, 1.82, 16.029], [1.872, -0.068, 15.438], [7.429, 0.439, 12.139], [2.851, 0.4, 13.623], [7.165, 8.941, 17.657], [4.579, 1.908, 17.992], [4.549, 5.115, 17.776], [9.333, 5.272, 17.734], [0.414, 2.919, 13.703]]}, "run_times": ["melt and quench of 2 cells with the learned potential PET-MAD, 64 runs (166 atoms): 1,982 to 6,646 s each on 4 vCPUs (AMD EPYC, Intel Xeon).", "r²SCAN relaxation, 126 runs (166 atoms): 110 to 870 s each on 16 vCPUs (AMD EPYC, Intel Xeon).", "HSE06 single point, 4 runs (166 atoms): 451 to 991 s each on 16 vCPUs (AMD EPYC, Intel Xeon)."]}